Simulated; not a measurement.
{"material": "FeAl on β-Ga₂O₃(-201)", "family": "contacts to zinc oxide and gallium oxide", "design": {"semiconductor": "beta-Ga2O3", "face": "(-201)", "contact": "FeAl"}, "method": "Our DFT code. The contact is strained by up to 7% to fit the semiconductor's face, in up to eight orientations. For each, the learned potential PET-MAD searches where the two crystals end and how their outer atoms lie. Cells are ranked by its interface energy plus its energy for straining 1 nm of the contact. The lowest four, of those within 0.4 J/m² of the lowest, are relaxed in r²SCAN with PAW at 480 eV. Each alternates semiconductor and contact, with no vacuum and two interfaces, which are searched separately. Unless the face is polar, its barrier is the mean of the two. The electrostatic potential in the semiconductor's middle places the bulk's HSE06 band edges against r²SCAN's Fermi level, and the result is the mean over the cells. A cell's k-mesh is shifted to leave out the zone's centre and its other high-symmetry points, so that r²SCAN's narrow gap holds the Fermi level back less. VASP supplied the edges' small steps from the k-mesh to the true extrema, and the valence edge's rise by spin–orbit coupling.", "check_against_measurements": {"summary": "This method failed its comparison with measurements on such contacts. Against published electron barriers of 28 contacts on ZnO and β-Ga₂O₃, it was 0.57 eV off (root mean square), and 0.28 eV too low on average. The difference between two contacts was 0.75 eV off, which is worse than the 0.25 eV of predicting none, as it makes barriers vary with the metal far more than measured ones do. Compounds and interface energies are unchecked. That comparison came before the search was made to favour stoichiometric faces, and a rerun of most of its cases was still worse than predicting none. The calculated gaps of ZnO and β-Ga₂O₃ are only 2.50 and 4.19 eV, against a measured 3.35 (as quoted in Allen's thesis, University of Canterbury, 2008) and 4.88 (as quoted by Mock et al., Physical Review B 96, 245205, 2017), so hole barriers are probably too low. So these values are this method's, and aren't known to be a real contact's.", "properties": {}}, "no_result": "1 of its 1 cells gave no result, as their electrons didn't reach self-consistency, their distances or energies were impossible, or their runs were lost.", "run_times": ["structure search with the learned potential PET-MAD (217 atoms): 1,185 s on 16 vCPUs (AMD EPYC)."]}